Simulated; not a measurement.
{"formula": "KMnBr3", "space_group": "Pnma", "property": "Bader charges", "method": {"name": "r²SCAN+U+rVV10 (U = 1.7 eV on Mn), with Bader's analysis of the density", "program": "our DFT code", "known_error": "In our tests on over 100 crystals, our DFT code's and VASP's mean charges of an element differed by 0.01 e in the median, and by about 0.3 e at most, in perchlorates, where our DFT code's match a calculation with all the electrons."}, "notes": ["A Bader charge is not an oxidation state: in a salt it's usually smaller, and in an alloy it also counts how the atoms share the space.", "Our own script averages the atoms' charges, and gives any maximum of the density on a bond between two like atoms of a non-metal or metalloid to those atoms.", "The remaining notes are on the crystal's structure and ground state.", "In our tests on five chlorides and bromides, the gap in r²SCAN with a U was up to 1.5 eV too narrow.", "r²SCAN+U+rVV10 can choose the wrong magnetic order, or give one to a crystal that really has none."], "caution": "The crystal's structure or ground state is in some doubt; see the notes after the results.", "structure": {"cell": {"a": 9.228, "b": 4.044, "c": 15.025}, "sites": [["K", "4c", 0.0662, 0.25, 0.1754], ["Mn", "4c", 0.3347, 0.25, 0.9445], ["Br", "4c", 0.2145, 0.25, 0.7892], ["Br", "4c", 0.3315, 0.25, 0.5078], ["Br", "4c", 0.4774, 0.25, 0.1033]], "relaxed_in": "r²SCAN+U+rVV10 (U = 1.7 eV on Mn)", "starting_structure": "a calculated one from the Materials Project"}, "values": {"mean_charges_e": {"K": 0.85, "Mn": 1.36, "Br": -0.74}, "mean_basin_volumes_Å3": {"K": 21.0, "Mn": 12.4, "Br": 35.6}}, "ground_state": {"method": "r²SCAN+U+rVV10", "program": "our DFT code", "energy_above_hull_meV_per_atom": 0, "magnetic_order": "antiferromagnetic"}, "notes_on_the_results": {"notes": ["The remaining notes are on the crystal's structure and ground state.", "Learned potentials relaxed some other structures of this formula and put them higher, and DFT didn't calculate them, so one may still be lower."]}, "run_times": {"this_property": ["Our DFT code, r²SCAN+U+rVV10 single point with Bader charges (20 atoms, 72 k-points, spin-polarised): 68 s on 16 vCPUs (AMD EPYC)."]}}